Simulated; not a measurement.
{"formula": "V4Cr3Ru2", "space_group": "P-3m1", "property": "altermagnetism and spin splitting", "method": {"name": "r²SCAN", "program": "dft", "known_error": "Its classing of a given order agreed with a second analysis for all 137 antiferromagnets in our tests, so it is as sure as the calculated order and structure."}, "notes": ["In the calculated order, spins are opposed in all of the Cr2–V1 pairs at 2.57 Å and in all of the Cr1–V2 pairs at 2.57 Å. An element's sites are numbered as they come in the structure. The real crystal's pattern can be another.", "The remaining notes are on the crystal's structure and ground state.", "r²SCAN puts the magnetic metals Cr, Fe and Co too low in energy beside many of their compounds, so one that has been made can seem unstable, most of all where that element is among its competing phases.", "r²SCAN can give a metal moments that are too large, or that the real one lacks, and can choose the wrong order."], "structure": {"cell": {"a": 4.197, "c": 7.783}, "sites": [["V", "2c", 0, 0, 0.3343], ["V", "2d", "1/3", "2/3", 0.1098], ["Cr", "1a", 0, 0, 0], ["Cr", "2d", "1/3", "2/3", 0.4432], ["Ru", "2d", "1/3", "2/3", 0.7811]], "relaxed_in": "r²SCAN", "starting_structure": "a calculated one from the Alexandria database"}, "values": {"is_altermagnet": false, "largest_spin_moment_within_a_sphere_μB": 2.23}, "ground_state": {"method": "r²SCAN", "program": "dft", "energy_above_hull_meV_per_atom": 49, "magnetic_order": "antiferromagnetic"}, "notes_on_the_results": {"notes": ["It isn't an altermagnet, since a translation takes one spin's atoms to the other's, which makes the two spins' bands the same at every k-point. None of the orders that were searched is one."]}}